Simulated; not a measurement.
{"material": "amorphous SiO₂/largely crystalline HfO₂ with an oxide layer of 75% P and 25% Dy", "family": "dipole layers between amorphous silica and largely crystalline hafnia", "design": {"dopant": "Dy", "codopant": "P", "share": 75}, "added_cations_1e14_per_cm2": {"Dy": 1.81, "P": 5.44}, "method": "Learned potentials made this structure. NEP89 quenched the two films, and PET-MAD relaxed them, and then, with every mass set to 25 u, melted the middle of the stack at 5000 K, held it at 3200 K for 4.5 ps, cooled it to 1400 K in 9 ps and then to 100 K, and relaxed it. r²SCAN in our DFT code at 500 eV (PAW, Γ point, dipole correction) then relaxed it for up to 12 steps, towards 0.12 eV/Å. Atoms tagged 0 stayed where the potentials put them, and those tagged 2 moved as one body. The undoped stacks' and crystalline oxides' values were calculated beforehand in our DFT code, with the same PAW files. A threshold shift is the vacuum step of a blank, which is the same stack with a layer of HfO₂, less this stack's. The learned potential is poor for open 4f shells, so it melted Y in place of Dy, and only the DFT relaxation tells the two apart. There Dy is trivalent, with its 4f electrons held in the core, so their levels are left out of the gap. In trials with P alone, no chain of bonds joined the silica to the hafnia in 3 of 16 cells. The shift of such a cell is that of two separate faces with the oxide between them, and not of a bonded gate stack.", "check_against_measurements": "This method missed its check: for six elements, differences between mean shifts were 0.32 V off, where 0.25 was allowed and predicting no change gives 0.44. That supports a large change's direction, and not its size. The other quantities are unchecked. Measured with Dy alone, in other stacks: about −0.25 V from a 1 nm cap, of which an unknown share reached the interface (Van Elshocht et al., Journal of Vacuum Science and Technology B 27, 209, 2009). No measured shift was compared for P.", "limits": "There is no silicon channel, gate metal or fixed charge, and the layer was put at the interface by hand. The potentials have no explicit long-range electrostatics. PET-MAD's energies favour large dipoles more than r²SCAN's do, so it probably exaggerates differences between layers. The slab's free faces can set its gap. The melt's height is fixed by an assumed volume for each oxide, which the added thickness mostly repeats.", "note": "This is one small glass. Its step scatters from glass to glass by 0.6 to 1.2 V, depending on the layer, so only the mean of many is a prediction. A state's shares are as our DFT code divides it among the atoms, and another division would give other shares.", "caution": "Some of these results are doubtful; see the notes after them.", "zero_of_the_shifts": "The blank only adds HfO₂ to HfO₂, which should shift nothing, yet its vacuum step lies 0.26 ± 0.05 V from that of the stack with no layer, for an unknown cause. So the zero of these shifts is unsure by about that much, and those from the blank were mostly more negative than the measured ones.", "threshold_shift_of_all_cells_V": {"mean": -0.463, "standard_error": 0.103, "cells": 126, "mean_from_the_stack_with_no_layer": -0.189}, "r2SCAN": {"vacuum_step_hafnia_less_silica_eV": -2.493, "slab_gap_eV": 3.393, "highest_filled_state_shares": {"O": 0.93, "Si": 0.03, "Hf": 0.0, "P": 0.03, "Dy": 0.0}, "lowest_empty_state_shares": {"O": 0.4, "Si": 0.0, "Hf": 0.6, "P": 0.0, "Dy": 0.0}, "threshold_shift_V": 0.905, "largest_force_left_eV_per_angstrom": 0.113, "dopants": {"Dy": {"effective_coordination_number": 4.38, "oxygen_bond_angstrom": 2.211, "share_of_its_oxygens_on_Si": 0.0, "share_of_its_oxygens_on_Hf": 0.56}, "P": {"effective_coordination_number": 3.87, "oxygen_bond_angstrom": 1.536, "share_of_its_oxygens_on_Si": 0.23, "share_of_its_oxygens_on_Hf": 0.41}}, "Si_O_Si_bridges": 46, "oxygens_on_one_Si": 5, "O_O_bonds": 0}, "structure_from_the_learned_potentials": {"cell_angstrom": [10.5, 10.5, 30.0], "elements": "O Si O O Si O O O O O O O Si Si O O Si Si O O Si O O O O O O Si Si O Si Si O Si Si Si O Si O O O Si Si O O O O O Si Si O O Si Si O O O O O O Si O O O O Si O O O O Si O O O O Hf O O Hf O O O O O O O Hf O O O O O O Hf O O O O Hf O O O Hf Hf O O Hf Hf O O O O O O O O Hf O Hf O Hf Hf O Hf O Hf O Hf O Hf Hf O Hf O O Hf O Hf Hf O O Hf O Hf O O O O P O O O O O O O P P O Dy O O O P O P O O Dy P", "tags": "11101010001001110000010010011111101100010101111100010010000101001011001012222211221111222121212211221211112221111112122212222121211121212221121111111111111111111111111111", "positions_angstrom": [[3.001, 6.014, 10.128], [1.64, 8.602, 11.906], [0.702, 2.891, 12.176], [10.174, 3.996, 5.233], [5.499, 1.568, 11.607], [6.128, 1.006, 5.71], [7.082, 1.915, 12.06], [4.032, 7.667, 8.334], [0.287, 7.834, 7.548], [8.171, 8.088, 7.898], [5.455, 1.694, 9.981], [9.475, 1.37, 5.624], [5.433, 10.312, 6.605], [3.43, 4.527, 9.532], [9.722, 8.46, 9.876], [8.447, 9.763, 11.706], [9.619, 8.668, 8.298], [2.504, 10.096, 6.866], [2.319, 4.42, 5.611], [2.261, 8.677, 6.064], [0.765, 8.012, 6.004], [6.819, 6.912, 9.927], [1.303, 0.606, 6.493], [10.314, 9.224, 5.393], [8.486, 7.094, 11.86], [5.412, 8.695, 6.287], [7.575, 3.194, 5.534], [2.668, 6.02, 11.754], [5.198, 9.086, 11.834], [4.888, 4.334, 10.187], [6.965, 6.687, 11.522], [8.114, 0.837, 11.466], [10.248, 4.12, 9.844], [4.936, 7.294, 7.03], [5.117, 4.414, 11.811], [0.927, 3.974, 10.957], [6.409, 2.52, 7.837], [6.594, 1.3, 8.898], [6.242, 6.45, 7.477], [2.289, 3.54, 10.175], [8.523, 5.543, 8.456], [9.28, 8.434, 11.432], [10.264, 0.127, 6.278], [7.966, 1.029, 9.793], [1.192, 5.345, 11.787], [1.97, 10.069, 12.591], [6.507, 5.23, 12.014], [5.968, 7.753, 12.22], [9.132, 2.937, 5.941], [0.816, 5.0, 5.865], [6.099, 10.469, 8.088], [1.889, 8.449, 10.316], [6.217, 2.586, 6.212], [9.75, 4.507, 8.33], [2.568, 7.434, 12.522], [9.269, 3.171, 7.545], [0.504, 5.069, 7.463], [4.152, 6.164, 6.153], [0.719, 6.55, 5.3], [4.344, 8.952, 10.48], [3.755, 4.588, 6.384], [3.873, 5.238, 12.477], [2.544, 9.824, 8.458], [3.454, 4.271, 7.948], [0.12, 8.398, 12.308], [7.463, 6.754, 8.47], [5.006, 2.952, 12.416], [6.065, 10.413, 11.703], [3.888, 0.28, 6.464], [4.923, 3.544, 5.885], [3.216, 8.652, 9.371], [9.679, 10.195, 7.74], [1.225, 4.116, 20.771], [2.731, 2.455, 22.747], [0.005, 2.447, 22.942], [4.135, 7.697, 23.238], [2.763, 0.698, 24.698], [8.015, 0.699, 24.699], [10.25, 3.925, 19.056], [2.592, 9.779, 16.375], [10.499, 5.944, 22.946], [8.009, 4.198, 24.713], [1.083, 2.397, 19.019], [9.24, 0.71, 21.1], [5.494, 1.13, 17.326], [3.787, 7.61, 21.11], [9.382, 4.194, 23.238], [2.759, 4.196, 24.708], [0.324, 0.692, 24.757], [0.421, 5.816, 19.183], [2.722, 5.941, 22.75], [6.634, 0.648, 21.107], [7.972, 5.942, 22.752], [7.829, 6.093, 20.504], [7.982, 2.458, 22.752], [0.006, 9.442, 22.939], [3.882, 0.812, 21.098], [7.103, 10.402, 18.857], [1.473, 2.446, 24.33], [8.012, 7.695, 24.703], [1.38, 7.858, 20.482], [5.57, 7.702, 24.767], [4.895, 7.452, 19.341], [0.051, 0.705, 19.412], [6.112, 7.44, 17.697], [8.896, 4.208, 20.949], [4.135, 4.198, 23.237], [6.724, 2.45, 24.334], [5.251, 9.446, 22.946], [1.381, 0.615, 20.899], [9.003, 2.111, 19.027], [9.156, 7.64, 21.017], [9.471, 9.543, 19.149], [3.81, 4.085, 21.109], [9.016, 3.888, 13.057], [0.32, 7.695, 24.762], [4.797, 4.154, 19.285], [5.575, 0.698, 24.76], [9.387, 7.693, 23.235], [5.568, 4.198, 24.766], [7.839, 9.519, 20.562], [4.141, 0.7, 23.234], [2.76, 7.695, 24.705], [6.719, 5.947, 24.338], [5.256, 2.45, 22.945], [7.859, 2.281, 20.724], [5.248, 5.95, 22.951], [2.778, 9.495, 20.661], [2.729, 9.445, 22.749], [2.197, 5.904, 20.656], [10.392, 7.751, 19.122], [5.968, 5.626, 20.08], [1.472, 9.442, 24.33], [7.684, 5.884, 16.521], [7.981, 9.445, 22.75], [2.453, 2.432, 20.643], [0.318, 4.194, 24.764], [9.392, 0.694, 23.232], [6.722, 9.447, 24.332], [7.651, 3.246, 16.535], [3.509, 5.763, 19.152], [1.468, 5.942, 24.334], [5.818, 4.569, 17.541], [5.32, 0.842, 19.437], [1.816, 9.926, 18.741], [4.489, 9.492, 19.512], [8.087, 8.468, 16.473], [10.325, 3.679, 16.931], [0.239, 2.414, 16.143], [3.273, 7.972, 17.99], [10.364, 2.36, 14.573], [8.42, 7.102, 18.588], [3.836, 0.965, 11.791], [8.158, 4.625, 18.603], [4.266, 9.425, 13.169], [3.339, 0.985, 14.242], [3.343, 0.177, 12.99], [7.329, 4.508, 17.283], [10.019, 1.178, 16.743], [3.548, 1.214, 16.347], [0.865, 8.137, 17.365], [9.425, 1.363, 12.429], [6.251, 2.771, 19.7], [9.885, 2.722, 13.053], [1.744, 2.321, 16.204], [7.57, 7.339, 17.262], [6.626, 7.931, 20.475], [3.746, 2.377, 18.993], [7.745, 1.05, 17.186], [2.185, 8.911, 17.531]]}, "structure_after_r2SCAN": {"cell_angstrom": [10.5, 10.5, 30.0], "elements": "O Si O O Si O O O O O O O Si Si O O Si Si O O Si O O O O O O Si Si O Si Si O Si Si Si O Si O O O Si Si O O O O O Si Si O O Si Si O O O O O O Si O O O O Si O O O O Si O O O O Hf O O Hf O O O O O O O Hf O O O O O O Hf O O O O Hf O O O Hf Hf O O Hf Hf O O O O O O O O Hf O Hf O Hf Hf O Hf O Hf O Hf O Hf Hf O Hf O O Hf O Hf Hf O O Hf O Hf O O O O P O O O O O O O P P O Dy O O O P O P O O Dy P", "tags": "11101010001001110000010010011111101100010101111100010010000101001011001012222211221111222121212211221211112221111112122212222121211121212221121111111111111111111111111111", "positions_angstrom": [[3.189, 5.987, 10.131], [1.595, 8.504, 11.745], [0.838, 3.048, 12.24], [10.174, 3.996, 5.233], [5.575, 1.493, 11.662], [6.128, 1.006, 5.71], [7.211, 1.768, 12.023], [4.032, 7.667, 8.334], [0.287, 7.834, 7.548], [8.171, 8.088, 7.898], [5.53, 1.634, 10.042], [9.475, 1.37, 5.624], [5.433, 10.312, 6.605], [3.505, 4.484, 9.532], [9.669, 8.464, 9.887], [8.5, 9.83, 11.733], [9.619, 8.668, 8.298], [2.504, 10.096, 6.866], [2.319, 4.42, 5.611], [2.261, 8.677, 6.064], [0.765, 8.012, 6.004], [6.803, 6.927, 9.931], [1.303, 0.606, 6.493], [10.314, 9.224, 5.393], [8.346, 7.194, 11.942], [5.412, 8.695, 6.287], [7.575, 3.194, 5.534], [2.755, 6.015, 11.719], [5.021, 9.08, 11.898], [4.928, 4.185, 10.225], [6.862, 6.722, 11.536], [8.259, 0.853, 11.249], [10.267, 4.121, 9.836], [4.936, 7.294, 7.03], [5.147, 4.337, 11.844], [0.977, 4.038, 10.912], [6.409, 2.52, 7.837], [6.594, 1.3, 8.898], [6.242, 6.45, 7.477], [2.318, 3.551, 10.15], [8.523, 5.543, 8.456], [9.239, 8.438, 11.445], [10.264, 0.127, 6.278], [8.012, 0.978, 9.636], [1.237, 5.45, 11.663], [1.862, 10.083, 12.138], [6.478, 5.245, 12.026], [5.767, 7.713, 12.223], [9.132, 2.937, 5.941], [0.816, 5.0, 5.865], [6.099, 10.469, 8.088], [1.827, 8.234, 10.169], [6.217, 2.586, 6.212], [9.75, 4.507, 8.33], [2.629, 7.46, 12.436], [9.269, 3.171, 7.545], [0.504, 5.069, 7.463], [4.152, 6.164, 6.153], [0.719, 6.55, 5.3], [4.227, 9.014, 10.501], [3.755, 4.588, 6.384], [3.862, 5.133, 12.491], [2.544, 9.824, 8.458], [3.454, 4.271, 7.948], [0.111, 8.281, 12.266], [7.463, 6.754, 8.47], [5.179, 2.888, 12.5], [5.959, 10.357, 11.92], [3.888, 0.28, 6.464], [4.923, 3.544, 5.885], [3.181, 8.621, 9.335], [9.679, 10.195, 7.74], [0.428, 3.627, 20.084], [1.9, 1.909, 21.953], [-0.826, 1.901, 22.147], [3.304, 7.151, 22.443], [1.932, 0.152, 23.904], [7.184, 0.153, 23.904], [9.424, 3.443, 18.438], [1.838, 9.166, 15.446], [9.668, 5.398, 22.152], [7.178, 3.652, 23.918], [0.248, 1.934, 18.37], [8.447, 0.167, 20.301], [4.775, 0.634, 16.659], [2.956, 7.064, 20.299], [8.551, 3.648, 22.443], [1.928, 3.65, 23.913], [-0.507, 0.146, 23.962], [-0.346, 5.301, 18.444], [1.891, 5.395, 21.956], [5.848, 0.078, 20.36], [7.141, 5.395, 21.957], [6.969, 5.578, 19.7], [7.15, 1.911, 21.957], [-0.826, 8.896, 22.144], [3.077, 0.272, 20.328], [6.38, 9.906, 18.109], [0.642, 1.9, 23.535], [7.18, 7.149, 23.908], [0.566, 7.394, 19.61], [4.739, 7.155, 23.973], [4.08, 6.915, 18.512], [-0.754, 0.201, 18.532], [5.305, 6.898, 16.881], [8.082, 3.66, 20.203], [3.304, 3.652, 22.442], [5.892, 1.904, 23.54], [4.42, 8.9, 22.151], [0.588, 0.043, 20.038], [8.171, 1.603, 18.253], [8.337, 7.1, 20.215], [8.722, 9.005, 18.351], [3.01, 3.538, 20.313], [9.003, 3.91, 12.731], [-0.511, 7.149, 23.968], [3.966, 3.608, 18.474], [4.744, 0.152, 23.965], [8.556, 7.147, 22.44], [4.737, 3.652, 23.971], [7.091, 8.963, 19.772], [3.31, 0.154, 22.439], [1.928, 7.148, 23.91], [5.888, 5.401, 23.543], [4.425, 1.904, 22.15], [7.05, 1.725, 19.943], [4.417, 5.403, 22.156], [1.962, 8.972, 19.828], [1.898, 8.899, 21.954], [1.388, 5.41, 19.849], [9.576, 7.202, 18.253], [5.115, 5.108, 19.276], [0.64, 8.896, 23.535], [6.893, 5.325, 15.742], [7.15, 8.899, 21.955], [1.643, 1.9, 19.883], [-0.514, 3.647, 23.969], [8.561, 0.148, 22.437], [5.89, 8.9, 23.537], [6.923, 2.714, 15.812], [2.682, 5.216, 18.344], [0.636, 5.396, 23.539], [5.031, 3.999, 16.768], [4.573, 0.298, 18.728], [1.136, 9.517, 17.802], [3.706, 8.967, 18.717], [7.295, 7.896, 15.629], [9.545, 3.257, 16.36], [-0.365, 2.02, 15.67], [2.469, 7.446, 17.196], [9.878, 1.968, 14.114], [7.602, 6.586, 17.78], [3.811, 1.064, 11.703], [7.318, 4.126, 17.886], [4.013, 9.522, 13.164], [2.785, 1.056, 13.969], [3.116, 0.251, 12.758], [6.542, 3.971, 16.531], [9.444, 0.72, 16.208], [2.695, 0.625, 16.018], [0.075, 7.644, 16.557], [9.661, 1.563, 11.694], [5.399, 2.263, 19.036], [9.865, 2.743, 12.692], [1.12, 2.036, 15.87], [6.76, 6.792, 16.435], [5.819, 7.402, 19.662], [2.93, 1.798, 18.22], [6.948, 0.535, 16.369], [1.417, 8.388, 16.657]]}, "notes_on_the_results": {"known_limit": "Where our DFT code holds a lanthanide's 4f shell in the core, it uses pslibrary's PAW files with an added f projector. That projector was set by agreement with VASP, so a repeat in VASP isn't wholly independent. "}, "run_times": ["melt and quench of 2 cells with the learned potential PET-MAD, 64 runs (170 atoms): 3,767 to 6,128 s each on 4 vCPUs (AMD EPYC).", "r²SCAN relaxation in our DFT code, 128 runs (170 atoms): 126 to 942 s each on 16 vCPUs (AMD EPYC, Intel Xeon).", "HSE06 single point in our DFT code, 4 runs (170 atoms): 458 to 932 s each on 16 vCPUs (AMD EPYC, Intel Xeon)."]}